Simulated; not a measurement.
{"formula": "Cs3AsBr6", "space_group": "P2_1/c", "property": "orbital make-up of the electronic states", "method": {"name": "r²SCAN+rVV10, with Löwdin's projections of the states", "program": "our DFT code", "known_error": "In our tests on 61 crystals, our DFT code and VASP agreed within 0.05 eV on a centre and 1 point on a share nine times in ten, but another choice of orbitals often changes a share by 10 to 60% of itself, and typically moves a centre by 0.1 eV, or by 0.3 for an early metal's d and 0.7 for a metal's p."}, "notes": ["Our DFT code projects the states on free atoms' orbitals, made orthogonal by Löwdin's method, and our own script averages over energy, so counts and shares are approximate.", "A shell's centre is the mean energy of the middle 80% of its filled states, over all its element's atoms, and its marks are the means around their 10% and 90% points. Its count includes its share of the bonds, so a formally empty shell has one too.", "Energies are from the valence-band top, and states are counted down to −17 eV. A shell may have gaps between its marks, so its centre is a mean and needn't be a level. Weight in a distant band can pull a mark far out, and the centre too.", "The shares of the highest filled and the lowest empty state are means over any states that are degenerate with them. Those within 0.3 eV can differ, since a flatter band nearby can outweigh that state.", "The rest of the states lies in shells that aren't named, such as most elements' outer s, or in no orbital, as between the atoms. Most metals' empty p shells aren't projected on, so their neighbours' counts and shares take in part of that weight.", "The empty d shell of Cs isn't projected on, so the other atoms' shares take in part of that weight.", "These states are calculated without spin–orbit coupling, which would split Br 4p and Cs 5p.", "The remaining notes are on the crystal's structure and ground state.", "The gap of a halide in r²SCAN+rVV10 is typically 25 to 35% too narrow, by our tests."], "caution": "The crystal's structure or ground state is in some doubt; see the notes after the results.", "values": {"filled_shells": {"Cs 5p": {"electrons_per_atom": 6.0, "centre_eV": -7.0, "lower_mark_eV": -7.2, "upper_mark_eV": -6.9}, "As 4s": {"electrons_per_atom": 2.0, "centre_eV": -9.22, "lower_mark_eV": -14.1, "upper_mark_eV": -0.4}, "As 4p": {"electrons_per_atom": 2.4, "centre_eV": null, "lower_mark_eV": null, "upper_mark_eV": -3.5}, "Br 4p": {"electrons_per_atom": 5.5, "centre_eV": -1.31, "lower_mark_eV": -3.1, "upper_mark_eV": -0.5}}, "shares_within_0.3_eV_of_the_valence_band_top_percent": {"Br 4p": 81, "As 4s": 16, "the rest": 3}, "shares_within_0.3_eV_of_the_conduction_band_bottom_percent": {"As 4p": 53, "Br 4p": 31, "the rest": 16}, "shares_of_the_highest_filled_state_percent": {"Br 4p": 81, "As 4s": 17, "the rest": 3}, "shares_of_the_lowest_empty_state_percent": {"As 4p": 50, "Br 4p": 26, "the rest": 24}}, "structure": {"cell": {"a": 7.767, "b": 8.753, "c": 14.169, "beta": 123.67}, "sites": [["Cs", "2a", 0, 0, 0], ["Cs", "4e", 0.2928, 0.0837, 0.7556], ["As", "2d", 0.5, 0, 0.5], ["Br", "4e", 0.1952, 0.0246, 0.2832], ["Br", "4e", 0.2466, 0.6508, 0.038], ["Br", "4e", 0.3993, 0.2325, 0.0471]], "relaxed_in": "r²SCAN+rVV10", "starting_structure": "a calculated one from the Alexandria database"}, "ground_state": {"method": "r²SCAN+rVV10", "program": "our DFT code", "energy_above_hull_meV_per_atom": 70, "magnetic_order": "none"}, "notes_on_the_results": {"notes": ["Part of As 4p lies far down, among the s bands, which pull its lower mark down to −11.9 eV, and can pull its centre too, which comes out at −4.16 eV, so neither is given as a value.", "The highest energy at which Cs 5p holds most of the states is −6.87 eV, and the next band begins 3.15 eV above that.", "The remaining notes are on the crystal's structure and ground state.", "Learned potentials relaxed some other structures of this formula and put them higher, and DFT didn't calculate them, so one may still be lower."]}, "run_times": {"this_property": ["Our DFT code, r²SCAN+rVV10 single point with density of states (20 atoms, 36 k-points, 245-point k-mesh for the density of states): 2.0 min on 16 vCPUs (Intel Xeon)."]}}